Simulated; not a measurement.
{"film": "amorphous InGaZnO₄ of low density (5.53 g/cm³)", "defect": "a proton", "series": "Protons in whole cells of amorphous In–Ga–Zn oxides, from film to film", "method": "Plane-wave PAW DFT in our DFT code, at the one k-point (¼, ¼, ¼) and at the film's own fixed lattice. r²SCAN found the structures, with the middle of a smooth cutoff at 330 eV in the searches and then at 540 eV. HSE06, DD-PBE0 and HISS are single points at those structures, at 510 eV. DD-PBE0 has 1/ε∞ = 0.292 of exact exchange, by the film's calculated ε∞, and HISS is a double range-separated hybrid. An even number of electrons was relaxed without spin, and then tested for a lower magnetic state in r²SCAN, but not in the hybrids. \"HSE06, relaxed\" has each structure converged again in HSE06. The search alone was at the k-point (½, ½, ½). A site is named by the metals about its O in the perfect film. The proton was relaxed from three starts on every O, and from more on the lower ones, with no anneal of the film. The hydride was relaxed in holes throughout the cell, and again about the lowest. A minimum or a hop wasn't kept if its atoms that move over 0.5 Å are 20 or more, and form a chain across the cell, and so join their own images. A glass can relax for good when it's disturbed. So at low or limiting minima the defect was undone and the film relaxed, and any gain of over 0.05 eV was added back there, and at each minimum that is nearer to that film than to the first. That test can miss a gain, so a low site may still owe some of its depth to one. It can also find a gain that a form hadn't taken, which puts that form too high. At −1, H was also searched throughout the cell as a hydroxyl beside two electrons that metals trap, mostly by drawing two metals together as the O between them made way. That search was at (¼, ¼, ¼), and passed over any form whose undoing left the glass itself lower. Each such form has its own correction for images. It had no hops, so how fast it arises is unknown. Hops between those minima were then tried in rounds, the likeliest to carry the flow first, by nudged elastic bands or from guessed saddles, and each saddle was converged and relaxed down both sides. It gets the lesser of their gains, and lies no lower than either. A converged elastic band also joins its own ends, at its top, and a low one that failed to was run longer, with twice the images. A band can step over a narrow saddle or a gain, or pass through a minimum or a hop that spans the cell, and so may join its ends too low. The search paired only minima whose O lie within 3.5 Å in the perfect film, and tried at most two hops between two O. But the film can shift two O together, so a last stage also allowed pairs whose O lie further apart, and any hop that was guessed to be low. It tried those that were likely to lower the way across, in up to six rounds. The long-range barrier is the top of the lowest way that was found from a site to its own periodic image, over the cell's lowest site, without the zero-point energy. The diffusivity D is that of one defect in equilibrium on the whole periodic network, as the mean of three axes. The search aims at the lowest way in any direction, so D is often that of one channel, which repeats from cell to cell. Rates are from harmonic transition-state theory with quantum modes and no thermal expansion, times Skodje and Truhlar's tunnelling factor for a parabolic barrier. A prefactor is one saddle's rate divided by exp(−barrier/kT), so it includes the zero-point energy, which the barrier leaves out. Every method's rate has r²SCAN's prefactor, in which any other mode within 15 cm⁻¹ of zero counts as 15. The modes are the whole cell's, at the search's settings. A site's share of the time includes its vibrations' free energy, and a rate from the lowest site counts only for that site's share. Only the sites and saddles that matter most were converged at 540 eV, and have their own hybrids and modes. The rest keep the search's energies, moved as those moved on average, though a hybrid can reorder them by a few tenths of an eV. A linear fit of ours, of the hybrids' energies to interatomic distances, then picked any further minima of charge +1 that a hybrid might put under the lowest, and up to three of those were converged too. One was passed over if it lay in another relaxed film, or if its own or a neighbour's undoing showed a gain in r²SCAN, or by that fit one of over half its depth in a hybrid. No value is the fit's. It also picked saddles to converge, where their assumed heights made a hybrid's way across seem too low or too high. A step's free energy is never taken as lower than that of either end. Where unconverged minima more than halved D in that way, the weightiest were converged too. A missed hop would make D too low, and a missed deeper site too high. A real film also has rarer and deeper sites than one cell, and other defects that trap, so fewer defects should move more slowly there. A formation energy has the Fermi level at the same method's conduction edge, with the atoms at rest, counts O from ½O₂ and H from ½H₂, and has Kumagai and Oba's correction for a charge's images, as the mean over the cell's converged structures at that charge. The level is the Fermi level at which the lowest forms that were found at the two charges tie, wherever they lie in the cell. It's counted from that edge, so one in the gap is negative. D at the edge is for the Fermi level at the conduction edge, if the proton freely becomes the cell's lowest hydride or, where that was searched, its lowest hydroxyl beside two trapped electrons, which are assumed not to move. It counts H's own three modes in each. A hydride can in fact hop, which may raise it by several decades where the (+1/−1) level is in the gap, while a lower form at −1 would lower it. In, Ga and Zn count as bonded to O within 2.65, 2.35 and 2.5 Å, and to H within 2.45, 2.2 and 2.25. A bond to O is broken or made if it passes that by 0.15 Å on both sides.", "film's_making": "The film is modelled by 8 cubic, periodic and stoichiometric cells of 168 atoms, with no surface and no hydrogen of their own. A learned potential cooled each from a melt, at 10 K/ps from 1,900 to 700 K, in a swollen box that it then released, which left it less dense, with wider voids. r²SCAN relaxed the cells to zero pressure, though a cube keeps a shear stress of about 1 GPa, and aged them: it put a vacancy (neutral, and +2) or a proton at each O, or a hydride beside each metal atom, relaxed, undid that and relaxed again, and kept any form that was over 0.04 eV lower with no O–O or metal–metal bond. A wider search can still find lower ones. A sputtered or ALD film isn't made so, and its structure may differ.", "known_errors": "In six cells of different compositions, r²SCAN's search went on with more starts at every O and about 70% more hops, but within its limits on which minima it pairs. That moved the barrier by at most 0.04 eV (3%), and D at 300 °C by at most 0.4 of a decade. An anneal by a learned potential, of 32 ps at up to 900 K, then led to a deeper site in two, by 0.12 and 0.18 eV (9 and 15% of the barrier, and about a decade in D), or in all six, by up to 0.5, if changes that span the cell count. In 14 cells the lowest site and the two weightiest saddles were converged again in a cell eight times as large, in r²SCAN at the lower cutoff and with no new search. The heights of 27 saddles moved by 0.12 eV (root mean square; 9% of the mean barrier), and by up to 0.3, while 1 didn't converge. None of those cells was of lowered density. Some of a site's depth in a hybrid may be a gain of the film's that r²SCAN lacks. The remaining tests were of single hops in such films. At the full cutoff and with opposite finite differences, 12 hops' r²SCAN prefactors moved by 0.08 of a decade (root mean square; 20%), but the harmonic approximation itself wasn't tested. At the same structures, 31 r²SCAN barriers differed in VASP by 0.05 eV (root mean square; 6%). Against the RPA at the same structures, 36 barriers of defects with H were on average 12% lower in r²SCAN, and 7 to 8% in HSE06 and DD-PBE0, while HISS's scattered by 12%. For 24 of bare vacancies, the root mean square difference was 5% in HSE06 and DD-PBE0, 10% in r²SCAN and 14% in HISS.", "lab_check": "For H⁺ in crystalline In₂O₃, HSE06's diffusivity at 450 °C was 6 times the measured one, within our bar of 30 times, but its activation energy was 44% (0.21 eV) too high, which misses our bar of 25%. In amorphous InGaZnO₄, HSE06's diffusivity (a geometric mean of eight cells) was off from four measured ones by a factor of 12 (from the logarithms' root mean square), within the bar of 30, being about 12 times too low at 100 °C and 19 times too high at 400. Its activation energy was 54% (0.44 eV) over the slope through those four, which misses the bar of 25%, and the other methods' were 46 to 68% over. The search was widened after the first comparison, in which HSE06 had a factor of 14 and 61%. The four are from one study, by way of a later paper's figure, of films rich in H whose ratio we took to be 1:1:1, and don't lie on one line: deuterium's slope up to 200 °C is 0.89 eV, and H's from 300 °C is 1.29. In crystalline ZnO, where we set no bar as measured slopes disagree, HSE06's diffusivity at 300 °C was about 85 times two measured ones, which traps may lower. Models of films' anneals and transistors' drift that were built on like calculations have missed their tests against measurements.", "cell": {"name": "cell 6", "atoms": "In24 Ga24 Zn24 O96", "side_Å": 13.27, "film's_density_g/cm³": 5.53, "defects_per_cm³": "4e+20"}, "search": "433 relaxations and 376 tried hops (16 of them in the last stage) gave 300 minima and 305 saddles that were kept. Of those, 8 sites and 15 tops were converged at 540 eV and kept, which in r²SCAN at 300 °C have 97% of the defect's time and 74% of the resistance. The main ones are given.", "lowest_sites": [{"site": "O 137 (Ga2Zn)", "hydrogen": [{"nearest_O_Å": 0.975, "next_O_Å": 2.05, "between_those_O_Å": 2.96, "nearest_O's_metals": "Ga at 1.88 Å (4 O), Zn at 2.00 Å (4 O)", "Bader_charge_e": 0.6}], "film's_change": {"furthest_move": "Ga by 0.69 Å", "move_over_0.5_Å": "1 Ga, 3 O and 1 Zn", "bonds_broken": "1 In–O and 1 Ga–O", "bonds_made": "1 Ga–O and 1 Zn–O"}, "over_the_lowest_eV": {"r²SCAN": 0.0, "HSE06": 0.01, "DD-PBE0": 0.05, "HISS": 0.2, "HSE06, relaxed": 0.01}, "share_of_the_defect's_time_in_r²SCAN": {"100 °C": "86%", "400 °C": "73%"}}, {"site": "O 89 (InGa)", "hydrogen": [{"nearest_O_Å": 0.968, "next_O_Å": 2.28, "between_those_O_Å": 2.64, "nearest_O's_metals": "Ga at 1.90 Å (4 O), In at 2.09 Å (5 O)", "Bader_charge_e": 0.6}], "film's_change": {"furthest_move": "O by 0.56 Å", "move_over_0.5_Å": "1 O"}, "over_the_lowest_eV": {"r²SCAN": 0.03, "HSE06": 0.0, "DD-PBE0": 0.0, "HISS": 0.1, "HSE06, relaxed": 0.0}, "share_of_the_defect's_time_in_r²SCAN": {"100 °C": "1%", "400 °C": "1%"}}, {"site": "O 156 (In3Zn)", "hydrogen": [{"nearest_O_Å": 0.968, "next_O_Å": 2.24, "between_those_O_Å": 2.76, "nearest_O's_metals": "Zn at 2.06 Å (4 O), In at 2.16 Å (6 O), In at 2.57 Å (6 O)", "Bader_charge_e": 0.57}], "film's_change": {"furthest_move": "Zn by 1.26 Å", "move_over_0.5_Å": "1 Zn and 2 O", "bonds_broken": "1 In–O and 1 Zn–O", "bonds_made": "1 Zn–O"}, "over_the_lowest_eV": {"r²SCAN": 0.14, "HSE06": 0.04, "DD-PBE0": 0.0, "HISS": 0.0, "HSE06, relaxed": 0.04}, "share_of_the_defect's_time_in_r²SCAN": {"100 °C": "0%", "400 °C": "0%"}, "notes": ["This site was converged because another search of the cell had found it low."]}], "lowest_way_across_in_r²SCAN": {"steps": 13, "sites": "O 117 (In2Zn), O 94 (InGaZn2), O 89 (InGa), O 102 (InZn2), O 107 (In2Zn), O 117 (In2Zn)"}, "limiting_steps": [{"step": "the proton moves to another O", "top": "a saddle", "sites": ["In2Zn2", "InGaZn2"], "H_moves_Å": 2.97, "film's_change": {"furthest_move": "O by 1.48 Å", "move_over_0.5_Å": "2 O and 1 Zn", "bonds_made": "2 Zn–O"}, "hydrogen": [{"nearest_O_Å": 1.22, "next_O_Å": 1.25, "between_those_O_Å": 2.44, "nearest_O's_metals": "Ga at 1.91 Å (4 O), Zn at 2.00 Å (4 O), Zn at 2.44 Å (5 O)", "Bader_charge_e": 0.61}], "atoms_within_3.5_Å_of_the_moving_H_xyz": "H 0.00 0.00 0.00; O -1.09 0.40 0.36; O 0.93 -0.44 -0.71; Zn -0.92 -1.65 -0.95; Ga -0.57 2.23 0.30; O 0.96 2.38 -0.63; In 1.16 0.97 -2.25; O -0.04 -2.76 0.29; In 2.23 -1.64 0.45; O -1.78 -0.68 -2.37; Zn -2.15 0.71 2.04; O 2.12 -0.51 2.28; O -0.88 2.45 2.12", "imaginary_wavenumber_cm⁻¹": 988, "over_the_lowest_site_eV": {"r²SCAN": 1.4, "HSE06": 1.48, "DD-PBE0": 1.54, "HISS": 1.79, "HSE06, relaxed": 1.48}, "prefactor_from_r²SCAN's_lowest_site_THz": {"100 °C": 33.0, "200 °C": 12.0, "300 °C": 6.2, "400 °C": 4.1}, "share_of_the_network's_resistance_in_r²SCAN": {"100 °C": "40%", "400 °C": "15%"}}, {"step": "the proton moves to another O", "top": "a saddle", "sites": ["In2Zn", "In2Zn"], "H_moves_Å": 2.07, "film's_change": {"furthest_move": "O by 0.54 Å", "move_over_0.5_Å": "1 O", "bonds_made": "1 In–O"}, "hydrogen": [{"nearest_O_Å": 1.228, "next_O_Å": 1.3, "between_those_O_Å": 2.42, "nearest_O's_metals": "Zn at 2.09 Å (4 O), In at 2.11 Å (4 O), In at 2.19 Å (6 O)", "Bader_charge_e": 0.6}], "atoms_within_3.5_Å_of_the_moving_H_xyz": "H 0.00 0.00 0.00; O 1.18 -0.02 0.33; O -0.89 -0.27 -0.91; In 0.87 -1.36 -1.38; In 1.84 1.81 -0.47; In -0.77 1.35 -2.31; O -0.01 2.70 -0.85; Zn -2.73 -1.22 -0.78; Zn 2.31 -1.07 1.75; O 1.37 0.38 -2.79; O 0.10 -3.14 -0.48", "imaginary_wavenumber_cm⁻¹": 1308, "over_the_lowest_site_eV": {"r²SCAN": 1.38, "HSE06": 1.35, "DD-PBE0": 1.38, "HISS": 1.59, "HSE06, relaxed": 1.35}, "prefactor_from_r²SCAN's_lowest_site_THz": {"100 °C": 12.0, "200 °C": 3.5, "300 °C": 1.8, "400 °C": 1.2}, "share_of_the_network's_resistance_in_r²SCAN": {"100 °C": "23%", "400 °C": "14%"}, "sets_the_barrier_in": ["r²SCAN", "HSE06", "DD-PBE0", "HISS", "HSE06, relaxed"]}, {"step": "the proton moves to another O", "top": "a saddle", "sites": ["In2Ga", "InGaZn"], "H_moves_Å": 1.62, "film's_change": {"furthest_move": "Ga by 1.04 Å", "move_over_0.5_Å": "1 Ga and 1 O", "bonds_broken": "2 Ga–O", "bonds_made": "1 Ga–O"}, "hydrogen": [{"nearest_O_Å": 1.215, "next_O_Å": 1.32, "between_those_O_Å": 2.54, "nearest_O's_metals": "Ga at 2.01 Å (4 O), In at 2.17 Å (5 O), In at 2.31 Å (5 O)", "Bader_charge_e": 0.62}], "atoms_within_3.5_Å_of_the_moving_H_xyz": "H 0.00 0.00 0.00; O 0.96 0.16 0.73; O -0.99 -0.13 -0.87; Zn -0.01 1.18 -2.14; Ga 0.50 1.25 2.36; In 1.07 -1.65 1.92; O 1.88 0.74 -1.88; Ga -2.79 -0.23 -0.45; In 2.85 1.17 -0.14; O -0.32 -0.27 3.06; O -0.46 2.67 1.72; O -0.87 2.76 -1.43; O -0.40 -2.98 1.41; Ga 0.07 3.33 0.07", "imaginary_wavenumber_cm⁻¹": 1143, "over_the_lowest_site_eV": {"r²SCAN": 1.4, "HSE06": 1.46, "DD-PBE0": 1.54, "HISS": 1.81, "HSE06, relaxed": 1.46}, "prefactor_from_r²SCAN's_lowest_site_THz": {"100 °C": 190.0, "200 °C": 53.0, "300 °C": 25.0, "400 °C": 16.0}, "share_of_the_network's_resistance_in_r²SCAN": {"100 °C": "10%", "400 °C": "9%"}}], "long-range_barrier_eV": {"r²SCAN": 1.38, "HSE06": 1.35, "DD-PBE0": 1.38, "HISS": 1.59, "HSE06, relaxed": 1.35}, "its_range_across_methods": {"eV": 0.24, "percent_of_their_mean": 17}, "that_barrier_plus_the_lowest_site's_formation_energy_eV": {"r²SCAN": 0.33, "HSE06": 0.5, "DD-PBE0": 0.97, "HISS": 0.89, "HSE06, relaxed": 0.53}, "level_(+1/−1)_between_the_lowest_forms,_with_H⁻_alone_at_−1,_from_the_conduction_edge_eV": {"r²SCAN": 0.87, "HSE06": 0.7, "DD-PBE0": 0.26, "HISS": 0.48, "HSE06, relaxed": 0.66}, "that_level_with_the_lower_of_H⁻_and_a_hydroxyl_beside_two_trapped_electrons_eV": {"r²SCAN": 0.48, "HSE06": 0.31, "DD-PBE0": -0.1, "HISS": 0.21, "HSE06, relaxed": 0.27}, "methods_agree_on_that_one's_sign": false, "diffusivity": {"100 °C": {"log10_of_D_in_cm²/s": {"r²SCAN": -19.3, "HSE06": -19.3, "DD-PBE0": -19.3, "HISS": -20.7, "HSE06, relaxed": -19.4}, "range_in_decades": 1.4, "log10_of_D_at_the_edge": {"r²SCAN": -19.3, "HSE06": -19.3, "DD-PBE0": -20.9, "HISS": -20.7, "HSE06, relaxed": -19.4}, "proton's_over_deuteron's_in_r²SCAN": 5.0}, "200 °C": {"log10_of_D_in_cm²/s": {"r²SCAN": -15.8, "HSE06": -15.9, "DD-PBE0": -15.9, "HISS": -16.8, "HSE06, relaxed": -15.9}, "range_in_decades": 1.0, "log10_of_D_at_the_edge": {"r²SCAN": -15.8, "HSE06": -15.9, "DD-PBE0": -16.9, "HISS": -16.8, "HSE06, relaxed": -15.9}, "proton's_over_deuteron's_in_r²SCAN": 3.2}, "300 °C": {"log10_of_D_in_cm²/s": {"r²SCAN": -13.5, "HSE06": -13.6, "DD-PBE0": -13.7, "HISS": -14.3, "HSE06, relaxed": -13.7}, "range_in_decades": 0.8, "log10_of_D_at_the_edge": {"r²SCAN": -13.5, "HSE06": -13.6, "HISS": -14.3, "HSE06, relaxed": -13.7}, "proton's_over_deuteron's_in_r²SCAN": 2.4}, "400 °C": {"log10_of_D_in_cm²/s": {"r²SCAN": -11.9, "HSE06": -12.0, "DD-PBE0": -12.0, "HISS": -12.5, "HSE06, relaxed": -12.0}, "range_in_decades": 0.6, "log10_of_D_at_the_edge": {"r²SCAN": -11.9, "HSE06": -12.0, "DD-PBE0": -12.4, "HISS": -12.5, "HSE06, relaxed": -12.0}, "proton's_over_deuteron's_in_r²SCAN": 2.1}}, "Arrhenius_fit_of_D": {"activation_energy_eV": {"r²SCAN": 1.23, "HSE06": 1.21, "DD-PBE0": 1.21, "HISS": 1.35, "HSE06, relaxed": 1.22}, "log10_of_D0_in_cm²/s": {"r²SCAN": -2.7, "HSE06": -3.0, "DD-PBE0": -3.0, "HISS": -2.4, "HSE06, relaxed": -2.9}}, "notes": ["The defect was undone at 53 minima of charge +1, and the film gained under 0.05 eV at each, in r²SCAN."], "run_times": ["rough r²SCAN relaxations of a search, in our DFT code, 53 runs (168 atoms): 37 to 202 s each on 4 vCPUs (AMD EPYC, Intel Xeon).", "rough r²SCAN searches for saddles, from guesses or nudged elastic bands, with their descents, in our DFT code, 120 runs (169 atoms): 958 to 5,015 s each on 4 vCPUs (AMD EPYC, Intel Xeon).", "rough r²SCAN nudged elastic bands with twice the images, and their saddles and descents, in our DFT code, 2 runs (169 atoms): 966 to 2,146 s each on 8 vCPUs (AMD EPYC, Intel Xeon).", "rough r²SCAN searches for saddles, from guesses or nudged elastic bands, with their descents, in our DFT code, 16 runs (169 atoms): 160 to 885 s each on 8 vCPUs (AMD EPYC, Intel Xeon).", "rough r²SCAN relaxations of a search, in our DFT code, 7 runs (168 atoms): 21 to 45 s each on 8 vCPUs (AMD EPYC).", "r²SCAN relaxation and single point, in our DFT code, 7 runs (169 atoms): 13 to 26 s each on one H200.", "single points in HSE06, DD-PBE0, HISS, with the search for lower states, in our DFT code, 15 runs (169 atoms): 39 to 63 s each on one H200.", "HSE06 relaxation and single point, in our DFT code, 7 runs (169 atoms): 21 to 30 s each on one H200.", "the whole cell's rough r²SCAN force constants, by finite differences, in our DFT code, 15 runs (169 atoms): 121 to 168 s each on one H200.", "r²SCAN saddle search and single point, in our DFT code, 8 runs (169 atoms): 13 to 23 s each on one H200.", "HSE06 saddle search and single point, in our DFT code, 8 runs (169 atoms): 32 to 44 s each on one H200.", "the molecule H₂ in each method, in our DFT code (2 atoms): 53 s on one H200.", "r²SCAN saddle search and single point, in our DFT code, 7 runs (169 atoms): 190 to 301 s each on 8 vCPUs (AMD EPYC, Intel Xeon).", "single points in HSE06, DD-PBE0, HISS, with the search for lower states, in our DFT code, 10 runs (168 to 169 atoms): 41 to 61 s each on one H100.", "HSE06 saddle search and single point, in our DFT code, 7 runs (169 atoms): 32 to 54 s each on one H100.", "the whole cell's rough r²SCAN force constants, by finite differences, in our DFT code, 8 runs (169 atoms): 146 to 204 s each on one H100.", "r²SCAN relaxation and single point, in our DFT code, 3 runs (168 to 169 atoms): 17 to 19 s each on one H100.", "HSE06 relaxation and single point, in our DFT code, 2 runs (169 atoms): 32 to 36 s each on one H100."]}